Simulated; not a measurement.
{"formula": "RbCu2OsCl8", "space_group": "P-1", "property": "relaxed structure and formation energy", "method": {"name": "r²SCAN+rVV10", "program": "dft", "known_error": "On compounds with a large volume per atom in our tests, it missed measured formation enthalpies by 0.06 eV per atom and volumes by 1.7% on average. Its competing phases and elements may have used any of our builds. Put on one zero, their energies agreed within 0.13 meV per atom in nine of ten, but about one magnetic run in fifty ended in another state."}, "notes": ["DFT took every step of the relaxation. No distortion of lower symmetry was looked for, except any that an order of spins or orbitals brings, so the crystal may be unstable against one.", "The values with spin–orbit coupling rest on a further run, with no atom moved and the spins started along c. All the others leave it out.", "The hull is built from a list of measured and predicted phases of these elements, in the same method. Most of those were relaxed by a learned potential and then loosely by DFT, which in a few left the potential's cell as it was.", "In our tests the cohesive energies of 22 transition metals missed by 0.4 eV per atom on average, and a compound carries its elements' errors in proportion.", "A label such as Cl1 counts that element's sites, in the structure's order.", "The formation energy is relative to bcc Rb, fcc Cu, hcp Os and Cl₂ molecules.", "Our list of phases has no other structure of this formula, so none was compared.", "r²SCAN binds monovalent Cu in halides too weakly against divalent Cu and the metal, by 0.3 to 0.5 eV for each Cu atom in our tests against measurement. So it makes the real CuCl, CuBr and CuI unstable, and halides with less Cu too stable.", "Without a U, r²SCAN+rVV10 can turn an insulating oxide or halide with moments into a metal.", "The magnetic orders were compared without spin–orbit coupling, which is strong on Os, and can change which is lowest.", "r²SCAN+rVV10 can give a metal moments that are too large, or that the real one lacks, and can choose the wrong order."], "caution": "Some of these results are doubtful; see the notes after them.", "values": {"formation_energy_eV_per_atom": -0.992, "energy_above_hull_meV_per_atom": 49, "cohesive_energy_eV_per_atom": 3.34, "band_gap_eV": 0.0, "states_at_fermi_level_per_eV_per_atom": 0.16, "unenhanced_sommerfeld_coefficient_mJ_per_K2_per_mol_of_atoms": 0.38, "density_g_per_cm3": 3.79, "volume_Å3_per_atom": 25.03, "magnetic_order": "antiferromagnetic", "kind_of_order_is_decided_in_this_method": true, "net_moment_μB_per_formula_unit": 0.0, "formation_energy_with_spin_orbit_eV_per_atom": -0.996, "band_gap_with_spin_orbit_eV": 0.0, "states_at_fermi_level_with_spin_orbit_per_eV_per_atom": 0.16, "dimensions_of_bonding": 3, "is_polar": false, "nearest_neighbours_Å": {"Cu–Cl": 2.24, "Os–Cl": 2.3, "Rb–Cl": 3.29}, "neighbours": {"Rb": "10 Cl (8 at 3.29 to 3.44 and 2 at 4.02 Å) [2 more Cl at 4.52 Å]", "Cu": "4 Cl (2 at 2.24, 1 at 2.30 and 1 at 2.42 Å) [CuCl₄, with angles of 97 to 143°]", "Os": "6 Cl (2 at 2.30, 2 at 2.34 and 2 at 2.36 Å) [OsCl₆ octahedron]", "Cl1": "1 Os at 2.36 Å, 1 Cu at 2.42 Å (Os–Cl–Cu 118°) and 2 Rb at 3.44 and 4.02 Å", "Cl2": "1 Os at 2.30 Å and 1 Rb at 3.29 Å", "Cl3": "1 Cu at 2.24 Å and 1 Os at 2.34 Å (Cu–Cl–Os 107°)", "Cl4": "2 Cu at 2.24 and 2.30 Å (83° apart) and 2 Rb at 3.39 and 3.41 Å"}, "shortest_distances_of_other_pairs_Å": {"Cu–Cu": 3.02, "Cu–Os": 3.69}, "lowest_mixture_of_other_formulas": [{"formula": "CuCl2", "space_group": "C2/m", "share_of_atoms": 0.5, "formation_energy_eV_per_atom": -0.804, "structure_is_from": "the Materials Project"}, {"formula": "Rb2OsCl6", "space_group": "I4/mmm", "share_of_atoms": 0.25, "formation_energy_eV_per_atom": -1.515, "structure_is_by_analogy": true}, {"formula": "RbOsCl6", "space_group": "C2/c", "share_of_atoms": 0.222, "formation_energy_eV_per_atom": -1.171, "structure_is_by_analogy": true}, {"formula": "Os", "share_of_atoms": 0.028}], "energy_above_that_mixture_meV_per_atom": 49}, "structure": {"cell": {"a": 5.962, "b": 6.587, "c": 8.006, "alpha": 104.68, "beta": 98.97, "gamma": 88.17}, "sites": [["Rb", "1a", 0, 0, 0], ["Cu", "2i", 0.4788, 0.5223, 0.1894], ["Os", "1g", 0, 0.5, 0.5], ["Cl", "2i", 0.0827, 0.5171, 0.2247], ["Cl", "2i", 0.1777, 0.819, 0.6217], ["Cl", "2i", 0.3405, 0.32, 0.545], ["Cl", "2i", 0.5138, 0.7636, 0.0316]], "relaxed_in": "r²SCAN+rVV10", "before_relaxation": {"source": "a calculated one from the Alexandria database", "space_group": "P-1", "cell": {"a": 6.132, "b": 7.076, "c": 8.26, "alpha": 105.23, "beta": 96.39, "gamma": 90.29}, "sites": [["Rb", "1a", 0, 0, 0], ["Cu", "2i", 0.4819, 0.5252, 0.1828], ["Os", "1g", 0, 0.5, 0.5], ["Cl", "2i", 0.1075, 0.4962, 0.2332], ["Cl", "2i", 0.1734, 0.8051, 0.6131], ["Cl", "2i", 0.3229, 0.3424, 0.5635], ["Cl", "2i", 0.491, 0.7552, 0.0269]]}}, "notes_on_the_results": {"notes": ["The states at the Fermi level are averaged over about 0.1 eV. Its bands overlap so little that this average may be what gives it most of them, so they and the Sommerfeld coefficient are only rough.", "Through its 4 Cl, Cu shares an edge with 1 Cu, and corners with 2 Os. Through its 6 Cl, Os shares corners with 4 Cu. That count leaves out Rb.", "Started from a learned potential's guess instead, DFT relaxes the crystal into another form, which isn't clearly lower.", "Any gap is under 0.05 eV, as the valence and conduction bands touch or nearly do.", "With spin–orbit coupling any gap is at most 0.05 eV."]}, "run_times": {"relaxation_and_ground_state": ["The learned potential PET-MAD, first guess at the structure, which DFT may not use (12 atoms): 15 s on 4 vCPUs (AMD EPYC).", "r²SCAN+rVV10 single point, 58 runs: from 8 s (12 atoms, 36 k-points, spin-polarised) to 2.5 min (24 atoms, 168 k-points, spin-polarised) on 16 vCPUs (Intel Xeon), summing to 29 min.", "r²SCAN+rVV10 relaxation, 4 runs (12 atoms, spin-polarised): from 17 s (48 k-points, 2 steps) to 97 s (140 k-points, 8 steps) on 16 vCPUs (Intel Xeon), summing to 3.5 min.", "r²SCAN+rVV10 single point (48 atoms, 28 k-points, spin-polarised, light settings): 3.1 min on 16 vCPUs (Intel Xeon).", "r²SCAN+rVV10 single point with band energies, 3 runs (24 atoms, 168 k-points, spin-polarised): from 61 s (bands at 15 k-points) to 2.8 min (bands at 249 k-points) on 16 vCPUs (Intel Xeon), summing to 5.9 min.", "r²SCAN+rVV10 single point with density of states (24 atoms, 36 k-points, 288-point k-mesh for the density of states, spin-polarised): 2.0 min on 16 vCPUs (Intel Xeon).", "r²SCAN+rVV10+SOC single point with density of states (24 atoms, 36 k-points, 288-point k-mesh for the density of states): 38 min on 16 vCPUs (Intel Xeon).", "r²SCAN+rVV10+SOC single point with band energies (24 atoms, 36 k-points, bands at 14 k-points): 2.5 min on 16 vCPUs (Intel Xeon).", "Together these used 22 vCPU-hours."]}}